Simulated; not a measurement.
{"formula": "ZrSnF6", "space_group": "Fm-3m", "property": "Seebeck coefficient against doping and temperature", "of": {"carriers": "electrons"}, "method": {"name": "Boltzmann equation at a constant relaxation time, on r²SCAN's bands with spin–orbit coupling", "program": "The DFT code and BoltzTraP2 26.3.1", "known_error": "In our only tests with gaps over 1 eV in r²SCAN, on three oxides and TiCoSb, whose gaps reach 2.2 eV, it fell short of all 14 measured coefficients, typically by a third."}, "notes": ["BoltzTraP2 interpolated the bands from 41 k-points that symmetry leaves distinct, and misses further points near the edges by about 1 meV.", "Each mass is that of one parabolic band with as many electrons and the same conductivity or Seebeck coefficient.", "While one sign of carrier conducts, the coefficient depends on how the relaxation time changes with energy, and not on its length. The second set of values has scattering in proportion to the density of states, which in doped crystals missed measurements by more, nearly always falling short, and sometimes had the wrong sign.", "The highest power factor is sought among the dopings of 10¹⁷ to 10²¹ per cm³ that give the coefficient the carriers' own sign, and leave the Fermi level within 0.5 eV of the gap.", "Doping only moves the Fermi level in the static crystal's bands, which is crude at 10²¹ per cm³. Phonon drag and polarons are left out, and whether the crystal can be so doped or so heated isn't calculated.", "The remaining notes are on the crystal's structure and ground state.", "The gap of a halide in r²SCAN is typically 25 to 35% too narrow, by our tests."], "caution": "The crystal's structure or ground state is in some doubt; see the notes after the results.", "values": {"net_doping_per_cm3": [1e+18, 1e+19, 1e+20, 1e+21], "seebeck_coefficient_microvolt_per_K": {"300 K": [-650, -452, -259, -98], "600 K": [-736, -538, -341, -152], "900 K": [-778, -579, -381, -185]}, "seebeck_coefficient_with_scattering_by_density_of_states_microvolt_per_K": {"300 K": [-586, -388, -198, -42], "600 K": [-676, -478, -282, -97], "900 K": [-729, -530, -333, -139]}, "conductivity_over_relaxation_time_1e18_per_ohm_m_s": {"300 K": [0.018, 0.18, 1.8, 15], "600 K": [0.013, 0.13, 1.3, 11], "900 K": [0.0087, 0.087, 0.85, 7.5]}, "fermi_level_above_the_conduction_band_bottom_eV": {"300 K": [-0.13, -0.07, -0.01, 0.09], "600 K": [-0.33, -0.21, -0.09, 0.05], "900 K": [-0.56, -0.38, -0.2, -0.01]}, "conductivity_mass_in_electron_masses": {"300 K": [1.6, 1.6, 1.6, 1.9], "600 K": [2.2, 2.2, 2.2, 2.6], "900 K": [3.2, 3.3, 3.3, 3.8]}, "seebeck_mass_in_electron_masses": {"300 K": [3.4, 3.4, 3.4, 3.5], "600 K": [3.3, 3.3, 3.3, 3.1], "900 K": [3.0, 3.0, 3.0, 2.8]}, "highest_power_factor_over_relaxation_time_1e10_W_per_m_K2_s": {"300 K": 16, "600 K": 26, "900 K": 26}, "doping_at_that_power_factor_per_cm3": {"300 K": 4e+20, "600 K": 7e+20, "900 K": 9e+20}, "seebeck_coefficient_at_that_power_factor_microvolt_per_K": {"300 K": -150, "600 K": -182, "900 K": -195}, "gap_of_these_bands_eV": 4.58}, "structure": {"cell": {"a": 8.829}, "sites": [["Zr", "4a", 0, 0, 0], ["Sn", "4b", 0.5, 0.5, 0.5], ["F", "24e", 0.2285, 0, 0]], "relaxed_in": "r²SCAN", "starting_structure": "a calculated one from the Open Quantum Materials Database"}, "ground_state": {"method": "r²SCAN", "program": "dft", "energy_above_hull_meV_per_atom": 82, "magnetic_order": "none"}, "notes_on_the_results": {"notes": ["The bands have a gap of 4.58 eV, against a gap of 4.64 eV without spin–orbit coupling.", "Within 0.3 eV of their bottom, the conduction bands have minima at L (4 valleys). Valleys with a barrier of under 15 meV between them count as one.", "The remaining notes are on the crystal's structure and ground state.", "The crystal lies 82 meV per atom above another structure of this formula, a measured one (COD 1567866) in space group P2/c."]}, "run_times": {"this_property": ["r²SCAN+SOC single point with band energies, 2 runs (8 atoms, 4×4×4 k-mesh): 8 s (bands at 3 k-points) and 10 s (bands at 16 k-points) on 4 vCPUs (Intel Xeon).", "r²SCAN+SOC single point with band energies (8 atoms, 4×4×4 k-mesh, bands at 42 k-points): 10 s on 16 vCPUs (Intel Xeon).", "BoltzTraP2, band interpolation and Boltzmann transport (8 atoms, 6 bands, 41 irreducible k-points): 7 s on 4 vCPUs (AMD EPYC).", "BoltzTraP2, band interpolation and search for valleys (8 atoms, 6 bands, 41 irreducible k-points): 3 s on 4 vCPUs (AMD EPYC).", "Together these used 4.5 vCPU-minutes."]}}